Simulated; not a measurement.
{"formula": "RbTiCl4", "space_group": "C2/c", "property": "magnetic ground state among collinear orders", "method": {"name": "r²SCAN+U+rVV10 (U = 1.4 eV on Ti)", "program": "dft", "known_error": "On oxides and halides with a U in our tests, it told rightly whether a magnet has a net moment or is an antiferromagnet in 158 of 184, missed measured ordered moments by 0.3 μB on average, and gave an order to 10 of 11 that really have none. Its competing phases and elements may have used any of our builds. Put on one zero, their energies agreed within 0.13 meV per atom in nine of ten, but about one magnetic run in fifty ended in another state."}, "notes": ["The moments are spins alone, and a site's is that within a sphere whose radius is about 0.4 of its atom's shortest bond.", "In our tests on five chlorides and bromides, the gap in r²SCAN with a U was up to 1.5 eV too narrow.", "A U can give moments to a compound with one d electron that really has none, as it does the metal SrVO₃, and VO₂, whose ions really pair."], "caution": "Some of these results are doubtful; see the notes after them.", "structure": {"cell": {"a": 9.697, "b": 13.61, "c": 6.311, "beta": 121.08}, "sites": [["Rb", "4e", 0, 0.1642, 0.25], ["Ti", "4e", 0, 0.5714, 0.25], ["Cl", "8f", 0.1676, 0.4397, 0.2105], ["Cl", "8f", 0.167, 0.3115, 0.724]], "relaxed_in": "r²SCAN+U+rVV10 (U = 1.4 eV on Ti)", "starting_structure": "a calculated one from the Alexandria database"}, "values": {"magnetic_order": "ferromagnetic", "kind_of_order_is_decided_in_this_method": false, "net_moment_μB_per_formula_unit": 1.0, "magnetisation_T": 0.065, "site_moments_μB": {"Ti": 0.82}, "list_of_orders": [{"order": "parallel spins", "energy_meV_per_magnetic_atom": 0}, {"order": "spins opposed in none of the Ti–Ti pairs at 3.71 Å and half at 6.43 Å", "energy_meV_per_magnetic_atom": 0.1}, {"order": "spins opposed in none of the Ti–Ti pairs at 3.71 Å and all at 6.43 Å", "energy_meV_per_magnetic_atom": 0.2}, {"order": "spins opposed in half of the Ti–Ti pairs at 3.71 Å and none at 6.43 Å", "energy_meV_per_magnetic_atom": 0.6}, {"order": "spins opposed in all of the Ti–Ti pairs at 3.71 Å and none at 6.43 Å", "energy_meV_per_magnetic_atom": 2.0}]}, "ground_state": {"method": "r²SCAN+U+rVV10", "program": "dft", "energy_above_hull_meV_per_atom": 59}, "notes_on_the_results": {"notes": ["By their coarse meshes of k-points, the list's energies can be several meV off.", "The crystal's relaxation moved far from the starting structure.", "The magnetic order is undecided, since the lowest states are too close to rank with confidence. One of them has opposed spins and no net moment, and the values are for another.", "This is the lowest state found from 15 collinear starts. The list's distances and energies, per Ti, are from rougher runs with fewer k-points, on the structure relaxed from parallel spins. With the full k-points, and relaxed only where that promised a gain, the best other state lies 0.1 meV per Ti higher. The gap depends on the order: in r²SCAN+U+rVV10 and on the same k-points, another state, with opposed spins and no net moment, has a gap that is 0.06 eV wider. In the rougher runs, an opposed order at +0.8 meV per Ti has a gap in r²SCAN+U+rVV10 that is 0.25 eV wider than parallel spins'. The list leaves out further states, from +0.7 up.", "The electrons with a U may settle in several states, and this is the lowest that a search found in this cell."]}}